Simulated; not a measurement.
{"formula": "Rb2PO3F", "space_group": "Pnma", "property": "electric field gradients and quadrupole couplings", "method": {"name": "r²SCAN", "program": "dft", "known_error": "In our tests on 74 crystals, 83 quadrupole couplings of various elements lay typically 10% from the measured ones, and within 25% four times in five, though small ones can be far off."}, "notes": ["The gradients are for atoms at rest. Vzz is the tensor's principal value of largest size. A coupling is the size of eQVzz/h, for the isotope's tabulated quadrupole moment Q (Stone, IAEA, INDC(NDS)-0833, 2021). A site's number counts its element's sites in the structure's order.", "The remaining notes are on the crystal's structure and ground state.", "The gap in r²SCAN is typically 20 to 30% too narrow, by our tests."], "structure": {"cell": {"a": 7.898, "b": 6.116, "c": 10.511}, "sites": [["Rb", "4c", 0.0037, 0.25, 0.2158], ["Rb", "4c", 0.1713, 0.25, 0.5796], ["P", "4c", 0.2421, 0.25, 0.9158], ["O", "4c", 0.3068, 0.25, 0.0511], ["O", "8d", 0.2251, 0.5417, 0.343], ["F", "4c", 0.0346, 0.25, 0.933]], "relaxed_in": "r²SCAN", "starting_structure": "a measured one from the Crystallography Open Database"}, "values": {"sites": {"Rb1": {"Vzz_1e21_V_per_m2": -4.33, "asymmetry": 0.19, "Vzz_axis": "at 47° to its shortest bond (to O)", "isotope": "87Rb", "quadrupole_coupling_size_MHz": 14.0, "highest_NQR_line_MHz": 7.02}, "Rb2": {"Vzz_1e21_V_per_m2": 3.62, "asymmetry": 0.09, "Vzz_axis": "at 19° to its shortest bond (to F)", "isotope": "87Rb", "quadrupole_coupling_size_MHz": 11.7, "highest_NQR_line_MHz": 5.86}, "P": {"Vzz_1e21_V_per_m2": 9.9, "asymmetry": 0.03}, "O1": {"Vzz_1e21_V_per_m2": 7.67, "asymmetry": 0.27, "isotope": "17O", "quadrupole_coupling_size_MHz": 4.75, "highest_NQR_line_MHz": 1.4}, "O2": {"Vzz_1e21_V_per_m2": 7.52, "asymmetry": 0.26, "isotope": "17O", "quadrupole_coupling_size_MHz": 4.65, "highest_NQR_line_MHz": 1.38}, "F": {"Vzz_1e21_V_per_m2": 15.6, "asymmetry": 0.02}}}, "ground_state": {"method": "r²SCAN", "program": "dft", "energy_above_hull_meV_per_atom": 0, "magnetic_order": "none"}, "run_times": {"this_property": ["r²SCAN single point with electric field gradients (28 atoms, 72 k-points): 9 s on 16 vCPUs (AMD EPYC)."]}}